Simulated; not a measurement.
{"formula": "BiScO4", "space_group": "P2/c", "property": "lattice thermal conductivity", "of": {"temperature_K": 300}, "method": {"name": "the phonons' Boltzmann equation with three-phonon, four-phonon and isotope scattering, and wave-like tunnelling between branches, on forces from r²SCAN", "program": "The DFT code, phono3py 4.13 and FourPhonon 1.3, with our own scripts for the force constants", "known_error": "In our test of r²SCAN near 300 K on 44 crystals that are bonded in three dimensions, it lay typically 13% above single crystals' measured values and 50% above polycrystals', and one in ten was off by a factor of 2."}, "notes": ["The crystal is taken as perfectly ordered, and any mixing of its elements on one kind of site, as in a solid solution, would usually lower the conductivity, and greatly if their masses differ widely.", "The conductivity is a mean over directions, for the perfect lattice as it is at 0 K, whether or not that survives to this temperature.", "The force constants were fitted to the forces in 118 randomly displaced supercells, with Born charges found by perturbation theory with r²SCAN.", "The strongest bonds set the cubic forces' share, which says little of a loosely held atom.", "The carriers' medians are weighted by the heat that each mode carries, and that of the free path needn't be the product of the other two. These medians follow whichever modes still carry the heat, so more scattering can raise them.", "Branches are counted from the lowest at each wavevector.", "The phonons' mesh has 729 wavevectors, and a listed mode's share of the heat is that of all its equivalent wavevectors together. The modes nearest Γ also stand for the longer waves that the mesh misses, so their shares, and those of the lowest frequencies, depend on the mesh.", "Tunnelling between branches is in the conductivity, and is left out of the shares of the heat and of the medians.", "The grains' walls are taken to scatter every phonon. The values by axis within one grain have the bulk crystal's tunnelling.", "Wavevectors q are in the reciprocal axes of the conventional cell.", "The vibrations are calculated without spin–orbit coupling, which can shift them with such heavy atoms.", "The remaining notes are on the crystal's structure and ground state.", "The gap in r²SCAN is typically 20 to 30% too narrow, by our tests."], "structure": {"cell": {"a": 4.903, "b": 5.804, "c": 5.324, "beta": 91.31}, "sites": [["Bi", "2e", 0, 0.1751, 0.25], ["Sc", "2f", 0.5, 0.6643, 0.25], ["O", "4g", 0.2291, 0.1057, 0.9253], ["O", "4g", 0.2723, 0.3964, 0.4205]], "relaxed_in": "r²SCAN", "starting_structure": "a calculated one from the Open Quantum Materials Database"}, "values": {"conductivity_W_per_m_K": 11, "conductivity_by_axis_W_per_m_K": {"a": 12, "b": 10, "c": 12}, "isotopically_pure_conductivity_W_per_m_K": 11, "conductivity_in_100_nm_grains_W_per_m_K": 6.4, "conductivity_by_axis_within_one_100_nm_grain_W_per_m_K": {"a": 6.2, "b": 5.7, "c": 7.2}, "frequency_below_which_heat_is_carried_in_100_nm_grains_cm-1": {"50%": 82, "90%": 274}, "percent_of_heat_by_the_lowest_three_branches_in_100_nm_grains": 63, "lattice_thermal_diffusivity_mm2_per_s": 4.5, "isochoric_heat_capacity_MJ_per_m3_K": 2.55, "heat_carriers": {"median_free_path_nm": 83, "median_speed_km_per_s": 2.8, "median_lifetime_ps": 24, "percent_of_heat_capacity_that_carries_half_the_heat": 0.81}, "frequency_below_which_heat_is_carried_cm-1": {"50%": 60, "90%": 206}, "percent_of_heat_by_frequency_cm-1": {"0 to 50": 41, "50 to 100": 35, "100 to 150": 7, "150 to 200": 6, "200 to 250": 4, "250 to 300": 2, "over 300": 5}, "percent_of_heat_by_branch": {"1": 29, "2": 26, "3": 23, "4": 2, "5": 2, "6": 3, "7 to 36": 15}, "modes_that_carry_the_most_heat": [{"branch": 3, "at": "q = (1/9, 0, 0)", "equivalent_wavevectors": 2, "frequency_cm-1": 42, "speed_km_per_s": 5.5, "lifetime_ps": 81, "percent_of_heat": 3.4}, {"branch": 3, "at": "q = (0, 0, 1/9)", "equivalent_wavevectors": 2, "frequency_cm-1": 41, "speed_km_per_s": 5.7, "lifetime_ps": 72, "percent_of_heat": 2.9}, {"branch": 3, "at": "q = (0, 1/9, 0)", "equivalent_wavevectors": 2, "frequency_cm-1": 35, "speed_km_per_s": 5.4, "lifetime_ps": 73, "percent_of_heat": 2.3}, {"branch": 2, "at": "q = (0, 0, 1/9)", "equivalent_wavevectors": 2, "frequency_cm-1": 24, "speed_km_per_s": 3.4, "lifetime_ps": 160, "percent_of_heat": 2.2}, {"branch": 1, "at": "q = (0, 1/9, 1/9)", "equivalent_wavevectors": 4, "frequency_cm-1": 30, "speed_km_per_s": 3.2, "lifetime_ps": 100, "percent_of_heat": 2.1}, {"branch": 2, "at": "q = (1/9, 1/9, 0)", "equivalent_wavevectors": 4, "frequency_cm-1": 32, "speed_km_per_s": 3.4, "lifetime_ps": 78, "percent_of_heat": 2.0}, {"branch": 1, "at": "q = (1/9, 0, 0)", "equivalent_wavevectors": 2, "frequency_cm-1": 25, "speed_km_per_s": 3.3, "lifetime_ps": 130, "percent_of_heat": 1.9}, {"branch": 3, "at": "q = (0, 1/9, 1/9)", "equivalent_wavevectors": 4, "frequency_cm-1": 51, "speed_km_per_s": 5.0, "lifetime_ps": 34, "percent_of_heat": 1.8}], "heat_capacity_weighted_anharmonic_linewidth_percent_of_frequency": 1.3, "cubic_forces_at_classical_thermal_displacements_percent_of_harmonic": 15, "four_phonon_percent_of_heat_carrying_phonons_scattering": 3, "tunnelling_percent_of_conductivity": 3}, "ground_state": {"method": "r²SCAN", "program": "dft", "energy_above_hull_meV_per_atom": 23, "magnetic_order": "none"}, "notes_on_the_results": {"notes": ["The conductivity would be 3% higher without four-phonon scattering, and unchanged in the relaxation-time approximation.", "Our own correction for the longest sound waves, which phono3py's mesh samples poorly, gives 14% of the conductivity.", "Tunnelling isn't calculated again for the mean values without four-phonon scattering, with one isotope of each element and in grains, but is held at 0.29 W/(m K).", "By the fitted force constants, the lowest optical mode at Γ is 117 cm⁻¹, moving the atoms mostly along a, with 94% of its kinetic energy on Bi; and the lowest mode of the waves that double the cell, at q = (1/2, 1/2, 0), is 68 cm⁻¹, with 73% of its kinetic energy on Bi, 16% on Sc and 11% on O.", "A separate calculation of its harmonic spectrum, by frozen waves, found no imaginary mode at its own wavevectors."]}, "run_times": {"this_property": ["Drawing of randomly displaced supercells: 2 s on 4 vCPUs (Intel Xeon).", "r²SCAN single point, 120 runs: from 9 s (36 atoms, 18 k-points) to 30 s (60 atoms, 12 k-points) on 16 vCPUs, summing to 27 min.", "r²SCAN single point, 2 runs (36 atoms, 12 k-points): 14 to 17 s each on 4 vCPUs (AMD EPYC).", "r²SCAN DFPT permittivity and Born charges with their ground state (12 atoms, 96 k-points, further k-points of its own for the field's response): 43 s on 16 vCPUs (AMD EPYC).", "phono3py and FourPhonon, phonon Boltzmann transport with three-phonon scattering and randomly sampled four-phonon processes, after a fit of force constants to given forces (12 atoms, 729 three-phonon q-points): 6.0 min on 16 vCPUs (Intel Xeon).", "Together these used 9.1 vCPU-hours."]}}